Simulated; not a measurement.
{"series": "direct exchange between the top two layers, as the strain changes (dopant: Sb; crystal: Si; face: (001)-2×1; cover: none)", "what_changes": "the strain", "about": "These values are gathered from the members' own records, and the series may have further members that aren't given here. A pair of members is compared in the methods that have both. The methods disagree on it if two put it in opposite orders, each by more than any stated margin, and it's otherwise too close to tell if one is within that margin. Signs are counted likewise. A percentage is null where the mean size is within the margin. Agreement between methods doesn't show that they're right.", "quantities": [{"quantity": "the barrier from the lowest earlier minimum on the surface to the saddle, in eV", "methods_and_checks": ["Plane-wave PAW DFT on slabs in the DFT code, with no zero-point terms. A learned potential proposed the structures, r²SCAN+rVV10 converged them, and any other method is a single point on those. This sort of step hasn't been checked against measurements. Where 17 of our saddles' energies from the gas were set against experiments, mostly for small molecules on silicon and metals, r²SCAN+rVV10 was off by 0.38 eV on average (70% of their mean size), and too low in 16. On the same structures the error was 0.30 eV (55%) in rev-vdW-DF2, 0.28 eV (51%) in RPBE. RPBE has no dispersion term, so can put a state that dispersion binds, as it does a large adsorbed molecule, far too high. The methods' agreement is therefore also counted without it."], "members": [{"member": "strained by −3.0% in its plane", "note": "Its own record lists a doubt. ", "r²SCAN+rVV10": 0.53, "HSE06-D3(BJ)": 0.75, "rev-vdW-DF2": 0.4, "RPBE": 0.43}, {"member": "strained by −1.5% in its plane", "r²SCAN+rVV10": 0.65, "HSE06-D3(BJ)": 0.87, "rev-vdW-DF2": 0.49, "RPBE": 0.52}, {"member": "none", "note": "Its own record lists a doubt. In one of its states a bare dimer is flat, and the methods disagree on what that costs. The program warned of one of its states in HSE06-D3(BJ).", "r²SCAN+rVV10": 0.83, "HSE06-D3(BJ)": 1.02, "rev-vdW-DF2": 0.71, "RPBE": 0.72}, {"member": "strained by +1.5% in its plane", "note": "Its own record lists a doubt. In one of its states a bare dimer is flat, and the methods disagree on what that costs. The program warned of one of its states in HSE06-D3(BJ).", "r²SCAN+rVV10": 1.02, "HSE06-D3(BJ)": 1.22, "rev-vdW-DF2": 0.88, "RPBE": 0.89}, {"member": "strained by +3.0% in its plane", "note": "Its own record lists a doubt. In one of its states a bare dimer is flat, and the methods disagree on what that costs. The program warned of one of its states in HSE06-D3(BJ).", "r²SCAN+rVV10": 0.77, "HSE06-D3(BJ)": 0.95, "rev-vdW-DF2": 0.81, "RPBE": 0.8}], "agreement": {"margin": 0.03, "all methods but RPBE": {"on_each_member's_sign": {"agree": 5, "disagree": 0}, "on_each_pair's_order": {"agree": 9, "disagree": 1}}, "all methods": {"on_each_member's_sign": {"agree": 5, "disagree": 0}, "on_each_pair's_order": {"agree": 9, "disagree": 1}}, "HSE06-D3(BJ) against r²SCAN+rVV10": {"on_each_member's_sign": {"agree": 5, "disagree": 0}, "on_each_pair's_order": {"agree": 10, "disagree": 0}, "mean_difference": 0.202, "mean_absolute_difference_as_percent_of_the_mean_size": 26.6, "mean_absolute_difference_in_changes_between_members_as_percent_of_their_mean_size": 9.5}, "rev-vdW-DF2 against r²SCAN+rVV10": {"on_each_member's_sign": {"agree": 5, "disagree": 0}, "on_each_pair's_order": {"agree": 9, "disagree": 1}, "mean_difference": -0.102, "mean_absolute_difference_as_percent_of_the_mean_size": 15.5, "mean_absolute_difference_in_changes_between_members_as_percent_of_their_mean_size": 36.2}, "RPBE against r²SCAN+rVV10": {"on_each_member's_sign": {"agree": 5, "disagree": 0}, "on_each_pair's_order": {"agree": 9, "disagree": 1}, "mean_difference": -0.088, "mean_absolute_difference_as_percent_of_the_mean_size": 13.2, "mean_absolute_difference_in_changes_between_members_as_percent_of_their_mean_size": 30.2}}}, {"quantity": "the largest rise on the whole way from the reactants to the products, any desorption included, in eV", "methods_and_checks": ["Plane-wave PAW DFT on slabs in the DFT code, with no zero-point terms. A learned potential proposed the structures, r²SCAN+rVV10 converged them, and any other method is a single point on those. This sort of step hasn't been checked against measurements. Where 17 of our saddles' energies from the gas were set against experiments, mostly for small molecules on silicon and metals, r²SCAN+rVV10 was off by 0.38 eV on average (70% of their mean size), and too low in 16. On the same structures the error was 0.30 eV (55%) in rev-vdW-DF2, 0.28 eV (51%) in RPBE. RPBE has no dispersion term, so can put a state that dispersion binds, as it does a large adsorbed molecule, far too high. The methods' agreement is therefore also counted without it."], "members": [{"member": "strained by −3.0% in its plane", "note": "Its own record lists a doubt. ", "r²SCAN+rVV10": 0.53, "HSE06-D3(BJ)": 0.75, "rev-vdW-DF2": 0.4, "RPBE": 0.43}, {"member": "strained by −1.5% in its plane", "r²SCAN+rVV10": 0.65, "HSE06-D3(BJ)": 0.87, "rev-vdW-DF2": 0.49, "RPBE": 0.52}, {"member": "none", "note": "Its own record lists a doubt. In one of its states a bare dimer is flat, and the methods disagree on what that costs. The program warned of one of its states in HSE06-D3(BJ).", "r²SCAN+rVV10": 0.83, "HSE06-D3(BJ)": 1.02, "rev-vdW-DF2": 0.71, "RPBE": 0.72}, {"member": "strained by +1.5% in its plane", "note": "Its own record lists a doubt. In one of its states a bare dimer is flat, and the methods disagree on what that costs. The program warned of one of its states in HSE06-D3(BJ).", "r²SCAN+rVV10": 1.02, "HSE06-D3(BJ)": 1.22, "rev-vdW-DF2": 0.88, "RPBE": 0.89}, {"member": "strained by +3.0% in its plane", "note": "Its own record lists a doubt. In one of its states a bare dimer is flat, and the methods disagree on what that costs. The program warned of one of its states in HSE06-D3(BJ).", "r²SCAN+rVV10": 0.77, "HSE06-D3(BJ)": 0.95, "rev-vdW-DF2": 0.81, "RPBE": 0.8}], "agreement": {"margin": 0.03, "all methods but RPBE": {"on_each_member's_sign": {"agree": 5, "disagree": 0}, "on_each_pair's_order": {"agree": 9, "disagree": 1}}, "all methods": {"on_each_member's_sign": {"agree": 5, "disagree": 0}, "on_each_pair's_order": {"agree": 9, "disagree": 1}}, "HSE06-D3(BJ) against r²SCAN+rVV10": {"on_each_member's_sign": {"agree": 5, "disagree": 0}, "on_each_pair's_order": {"agree": 10, "disagree": 0}, "mean_difference": 0.202, "mean_absolute_difference_as_percent_of_the_mean_size": 26.6, "mean_absolute_difference_in_changes_between_members_as_percent_of_their_mean_size": 9.5}, "rev-vdW-DF2 against r²SCAN+rVV10": {"on_each_member's_sign": {"agree": 5, "disagree": 0}, "on_each_pair's_order": {"agree": 9, "disagree": 1}, "mean_difference": -0.102, "mean_absolute_difference_as_percent_of_the_mean_size": 15.5, "mean_absolute_difference_in_changes_between_members_as_percent_of_their_mean_size": 36.2}, "RPBE against r²SCAN+rVV10": {"on_each_member's_sign": {"agree": 5, "disagree": 0}, "on_each_pair's_order": {"agree": 9, "disagree": 1}, "mean_difference": -0.088, "mean_absolute_difference_as_percent_of_the_mean_size": 13.2, "mean_absolute_difference_in_changes_between_members_as_percent_of_their_mean_size": 30.2}}}, {"quantity": "the reaction energy, in eV", "methods_and_checks": ["Plane-wave PAW DFT on slabs in the DFT code, with no zero-point terms. A learned potential proposed the structures, r²SCAN+rVV10 converged them, and any other method is a single point on those. This sort of step hasn't been checked against measurements. Where 17 of our saddles' energies from the gas were set against experiments, mostly for small molecules on silicon and metals, r²SCAN+rVV10 was off by 0.38 eV on average (70% of their mean size), and too low in 16. On the same structures the error was 0.30 eV (55%) in rev-vdW-DF2, 0.28 eV (51%) in RPBE. RPBE has no dispersion term, so can put a state that dispersion binds, as it does a large adsorbed molecule, far too high. The methods' agreement is therefore also counted without it."], "members": [{"member": "strained by −3.0% in its plane", "note": "Its own record lists a doubt.", "r²SCAN+rVV10": -1.35, "HSE06-D3(BJ)": -1.23, "rev-vdW-DF2": -1.25, "RPBE": -1.26}, {"member": "strained by −1.5% in its plane", "r²SCAN+rVV10": -1.31, "HSE06-D3(BJ)": -1.2, "rev-vdW-DF2": -1.21, "RPBE": -1.23}, {"member": "none", "note": "Its own record lists a doubt. In one of its states a bare dimer is flat, and the methods disagree on what that costs. The program warned of one of its states in HSE06-D3(BJ).", "r²SCAN+rVV10": -1.24, "HSE06-D3(BJ)": -1.15, "rev-vdW-DF2": -1.08, "RPBE": -1.13}, {"member": "strained by +1.5% in its plane", "note": "Its own record lists a doubt. In one of its states a bare dimer is flat, and the methods disagree on what that costs. The program warned of one of its states in HSE06-D3(BJ).", "r²SCAN+rVV10": -1.1, "HSE06-D3(BJ)": -0.96, "rev-vdW-DF2": -0.85, "RPBE": -0.88}, {"member": "strained by +3.0% in its plane", "note": "Its own record lists a doubt. In one of its states a bare dimer is flat, and the methods disagree on what that costs. The program warned of one of its states in HSE06-D3(BJ).", "r²SCAN+rVV10": -1.04, "HSE06-D3(BJ)": -0.9, "rev-vdW-DF2": -0.8, "RPBE": -0.81}], "agreement": {"margin": 0.03, "all methods but RPBE": {"on_each_member's_sign": {"agree": 5, "disagree": 0}, "on_each_pair's_order": {"agree": 9, "disagree": 0, "too_close_to_tell": 1}}, "all methods": {"on_each_member's_sign": {"agree": 5, "disagree": 0}, "on_each_pair's_order": {"agree": 9, "disagree": 0, "too_close_to_tell": 1}}, "HSE06-D3(BJ) against r²SCAN+rVV10": {"on_each_member's_sign": {"agree": 5, "disagree": 0}, "on_each_pair's_order": {"agree": 9, "disagree": 0, "too_close_to_tell": 1}, "mean_difference": 0.12, "mean_absolute_difference_as_percent_of_the_mean_size": 9.9, "mean_absolute_difference_in_changes_between_members_as_percent_of_their_mean_size": 15.7}, "rev-vdW-DF2 against r²SCAN+rVV10": {"on_each_member's_sign": {"agree": 5, "disagree": 0}, "on_each_pair's_order": {"agree": 10, "disagree": 0}, "mean_difference": 0.17, "mean_absolute_difference_as_percent_of_the_mean_size": 14.1, "mean_absolute_difference_in_changes_between_members_as_percent_of_their_mean_size": 53.0}, "RPBE against r²SCAN+rVV10": {"on_each_member's_sign": {"agree": 5, "disagree": 0}, "on_each_pair's_order": {"agree": 9, "disagree": 0, "too_close_to_tell": 1}, "mean_difference": 0.146, "mean_absolute_difference_as_percent_of_the_mean_size": 12.1, "mean_absolute_difference_in_changes_between_members_as_percent_of_their_mean_size": 51.8}}}]}